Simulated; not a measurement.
{"formula": "MgZnTi2O6", "space_group": "C2/c", "property": "effective masses", "method": {"name": "r²SCAN without spin–orbit coupling or phonons, as the bare bands' conductivity masses, averaged over each edge's carriers at 300 K", "program": "The DFT code and BoltzTraP2 26.3.1"}, "notes": ["A carrier's mass is the harmonic mean over directions.", "The distance to the next band is the least at one k-point, among the states within 0.1 eV of the edge.", "Coordinates of k are in the reciprocal axes of the conventional cell.", "The remaining notes are on the crystal's structure and ground state.", "In a wide-gap oxide of Ti, V, Nb, Ta, Mo or W, the gap in r²SCAN is typically 0 to 15% below the measured edge of absorption, by our tests."], "caution": "Some of these results are doubtful; see the notes after them.", "values": {"electron_mass_mₑ": 3.4, "electron_masses_by_direction_mₑ": {"at 6° from c": 1.3, "at 6° from the normal to the bc plane": 10, "along b": 44}, "electron_density_of_states_mass_mₑ": 6.8, "effective_density_of_conduction_states_at_300_K_per_cm3": 4.5e+20, "conduction_bottom_at": "zone-boundary point k = (1, 0, 0)", "distance_to_the_next_conduction_band_eV": 0.04, "hole_mass_mₑ": 4.0, "hole_masses_by_direction_mₑ": {"along b": 3.0, "at 25° from [101]": 3.7, "at 8° from [10−1]": 7.2}, "hole_density_of_states_mass_mₑ": 5.9, "effective_density_of_valence_states_at_300_K_per_cm3": 3.6e+20, "valence_top_at": "near k = (0.5, 0, −0.23)", "distance_to_the_next_valence_band_eV": 0.0}, "structure": {"cell": {"a": 9.753, "b": 9.07, "c": 5.322, "beta": 101.61}, "sites": [["Mg", "4e", 0, 0.0887, 0.25], ["Zn", "4e", 0, 0.7399, 0.25], ["Ti", "8f", 0.1934, 0.4064, 0.2951], ["O", "8f", 0.116, 0.2537, 0.1169], ["O", "8f", 0.1165, 0.0888, 0.6273], ["O", "8f", 0.134, 0.4249, 0.6058]], "relaxed_in": "r²SCAN", "starting_structure": "a calculated one from the Alexandria database"}, "ground_state": {"method": "r²SCAN", "program": "dft", "energy_above_hull_meV_per_atom": 102, "magnetic_order": "none"}, "notes_on_the_results": {"notes": ["The remaining notes are on the crystal's structure and ground state.", "Another structure of this formula, one from the Materials Project in space group R3, lies 97 meV per atom below the crystal."], "on_the_method": {"known_error": "We have no test on bands as narrow as its electrons' and holes', whose masses depend strongly on the functional, and whose real carriers often hop as small polarons."}}, "run_times": {"this_property": ["r²SCAN single point with band energies, 5 runs (20 atoms, 48 k-points): from 8 s (bands at 78 k-points) to 23 s (bands at 320 k-points) on 16 vCPUs, summing to 72 s.", "r²SCAN single point with band energies (20 atoms, 48 k-points, bands at 1 k-point): 6 s on 4 vCPUs (AMD EPYC).", "BoltzTraP2, band interpolation and Boltzmann transport (20 atoms, 8 bands, 540 irreducible k-points): 8 s on 4 vCPUs (AMD EPYC).", "Together these used 20 vCPU-minutes."]}}